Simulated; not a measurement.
{"formula": "Mg8Rh2Ag", "space_group": "C2/m", "property": "orbital make-up of the electronic states", "method": {"name": "r²SCAN, with Löwdin's projections of the states", "program": "our DFT code", "known_error": "In our tests on 61 crystals, our DFT code and VASP agreed within 0.05 eV on a centre and 1 point on a share nine times in ten, but another choice of orbitals often changes a share by 10 to 60% of itself, and typically moves a centre by 0.1 eV, or by 0.3 for an early metal's d and 0.7 for a metal's p."}, "notes": ["Our DFT code projects the states on free atoms' orbitals, made orthogonal by Löwdin's method, and our own script averages over energy, so counts and shares are approximate.", "A shell's centre is the mean energy of the middle 80% of its filled states, over all its element's atoms, and its marks are the means around their 10% and 90% points. Its count includes its share of the bonds, so a formally empty shell has one too.", "Energies are from the Fermi level, and states are counted down to −12 eV. A shell may have gaps between its marks, so its centre is a mean and needn't be a level. Weight in a distant band can pull a mark far out, and the centre too.", "Densities of states are of both spins, and are converged to about 5%, except beside narrow peaks and in dips. Those at the Fermi level are averaged over about 0.1 eV, so beside a steep edge they take in its tail."], "caution": "Some of these results are doubtful; see the notes after them.", "structure": {"cell": {"a": 14.288, "b": 4.452, "c": 6.879, "beta": 113.59}, "sites": [["Mg", "4i", 0.1182, 0, 0.4611], ["Mg", "4i", 0.1798, 0, 0.9228], ["Mg", "4i", 0.3406, 0, 0.7715], ["Mg", "4i", 0.458, 0, 0.2684], ["Rh", "4i", 0.2864, 0, 0.3456], ["Ag", "2a", 0, 0, 0]], "relaxed_in": "r²SCAN", "starting_structure": "a calculated one from the Alexandria database"}, "values": {"filled_shells": {"Rh 4d": {"electrons_per_atom": 9.0, "centre_eV": -2.11, "lower_mark_eV": -3.2, "upper_mark_eV": -1.1}, "Ag 4d": {"electrons_per_atom": 9.9, "centre_eV": -5.25, "lower_mark_eV": -5.5, "upper_mark_eV": -4.7}}, "states_at_the_fermi_level_per_eV_per_atom": 0.32, "mean_states_per_eV_per_atom_in_ranges_from_the_fermi_level": {"−1.5 to 0 eV": 0.48, "−0.3 to 0 eV": 0.34, "0 to 0.3 eV": 0.31, "0 to 1.5 eV": 0.3}, "shares_at_the_fermi_level_percent": {"Rh 4d": 16, "Ag 4d": 1, "the rest": 83}, "states_at_the_fermi_level_per_eV_per_atom_of_its_element": {"Rh 4d": 0.29, "Ag 4d": 0.03}}, "ground_state": {"method": "r²SCAN", "program": "our DFT code", "energy_above_hull_meV_per_atom": 18, "magnetic_order": "none"}, "notes_on_the_results": {"notes": ["Within 1.5 eV of the Fermi level the density of states, per eV and atom and averaged over about 0.1 eV, is highest (0.83) at the lower end of that range. Within 1.5 eV of the Fermi level it is lowest (0.26) at +1.25 eV.", "The rest of the states lies in shells that aren't named, such as most elements' outer s, or in no orbital, as between the atoms. At the Fermi level it is so large that the named shells are a poor description. Most metals' empty p shells aren't projected on, so their neighbours' counts and shares take in part of that weight."]}, "run_times": {"this_property": ["Our DFT code, r²SCAN single point with density of states (11 atoms, 486 k-points, 2,816-point k-mesh for the density of states): 46 s on 16 vCPUs (AMD EPYC)."]}}